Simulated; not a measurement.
{"material": "amorphous SiO₂/largely crystalline HfO₂ with an oxide layer of 50% Ge and 50% La, at 3.6×10¹⁴ cations/cm²", "family": "thinner and thicker dipole layers between amorphous silica and largely crystalline hafnia", "design": {"dopant": "La", "codopant": "Ge", "share": 50, "cations": 4}, "added_cations_1e14_per_cm2": {"Ge": 1.81, "La": 1.81}, "method": "Learned potentials made this structure. NEP89 quenched the two films, and PET-MAD relaxed them, and then, with every mass set to 25 u, melted the middle of the stack at 5000 K, held it at 3200 K for 4.5 ps, cooled it to 1400 K in 9 ps and then to 100 K, and relaxed it. r²SCAN at 500 eV (PAW, Γ point, dipole correction) then relaxed it for up to 12 steps, towards 0.12 eV/Å. Atoms tagged 0 stayed where the potentials put them, and those tagged 2 moved as one body. The undoped stacks' and crystalline oxides' values were calculated beforehand in the DFT code, with the same PAW files. A threshold shift is the vacuum step of a blank, which is the same stack with a layer of HfO₂, less this stack's. The blank's layer has as many cations as this one. What HSE06 adds to the blank is taken from a blank with eight. No cell was tested for whether bonds still join the silica to the hafnia.", "check_against_measurements": "At this dose the method failed its check. With La, Al and Y, mean shifts from the blank were 0.165 V off, where predicting no shift gives 0.166, though the three came out in the measured order. From the stack with no layer, which wasn't the check's zero, they were 0.05 V off. The measured values were interpolated or scaled from other doses, and the other elements and quantities are unchecked at this one. No measured shift was compared for Ge. Measured with La alone, in other stacks: −55 mV for each 10¹⁴/cm² (Suarez-Segovia et al., IEEE Electron Device Letters), and −0.35 V from a cap of unknown dose (Sato et al., VLSI Symposium 2008).", "limits": "There is no silicon channel, gate metal or fixed charge, and the layer was put at the interface by hand. The potentials have no explicit long-range electrostatics. PET-MAD's energies favour large dipoles more than r²SCAN's do, so it probably exaggerates differences between layers. The slab's free faces can set its gap. The melt's height is fixed by an assumed volume for each oxide, which the added thickness mostly repeats.", "note": "This is one small glass. Its step scatters from glass to glass by 0.6 to 1.2 V, depending on the layer, so only the mean of many is a prediction. A state's shares are as the DFT code divides it among the atoms, and another division would give other shares.", "zero_of_the_shifts": "The blank only adds HfO₂ to HfO₂, which should shift nothing, yet its vacuum step lies 0.21 ± 0.05 V from that of the stack with no layer, for an unknown cause. So the zero of these shifts is unsure by about that much, and those from the blank were mostly more negative than the measured ones.", "threshold_shift_of_all_cells_V": {"mean": -0.225, "standard_error": 0.069, "cells": 127, "mean_from_the_stack_with_no_layer": -0.007}, "r2SCAN": {"vacuum_step_hafnia_less_silica_eV": -3.251, "slab_gap_eV": 1.328, "highest_filled_state_shares": {"O": 0.94, "Si": 0.06, "Hf": 0.0, "Ge": 0.0, "La": 0.0}, "lowest_empty_state_shares": {"O": 0.39, "Si": 0.0, "Hf": 0.61, "Ge": 0.0, "La": 0.0}, "threshold_shift_V": 1.357, "largest_force_left_eV_per_angstrom": 0.243, "dopants": {"Ge": {"effective_coordination_number": 3.98, "oxygen_bond_angstrom": 1.745, "share_of_its_oxygens_on_Si": 0.75, "share_of_its_oxygens_on_Hf": 0.25}, "La": {"effective_coordination_number": 5.86, "oxygen_bond_angstrom": 2.473, "share_of_its_oxygens_on_Si": 0.5, "share_of_its_oxygens_on_Hf": 0.75}}, "Si_O_Si_bridges": 41, "oxygens_on_one_Si": 14, "O_O_bonds": 0}, "structure_from_the_learned_potentials": {"cell_angstrom": [10.5, 10.5, 28.0], "elements": "O O O Si O Si O Si O O O Si Si O Si O Si O O Si O O O Si Si O O O Si Si O Si O Si O Si O Si O Si O O Si O Si O O O O Si O O O O O O O O O O Si O Si O Si O O O O O Si O O O O O Hf O Hf Hf Hf Hf O O O O Hf O O Hf O O Hf O O Hf O O Hf O O O Hf O O O O Hf O Hf Hf O O O Hf O Hf O Hf O Hf O O Hf O O O O O O O O O O Hf Hf O Hf O Hf O O Hf O Ge La O O O O La O Ge O O", "tags": "00010110010111000001011011011100011010101001101101001010110000110101000111112111221121212222221222112111212122122211121211122221211211212212211211111111111", "positions_angstrom": [[5.747, 2.725, 7.7], [1.735, 3.892, 5.731], [0.318, 4.396, 7.878], [6.361, 2.979, 9.186], [6.294, 5.914, 7.56], [4.672, 3.863, 11.761], [1.126, 3.944, 10.223], [0.259, 4.372, 6.251], [9.318, 0.576, 5.47], [5.631, 5.39, 18.441], [5.131, 6.697, 5.464], [7.785, 5.546, 14.126], [0.251, 5.093, 9.397], [1.874, 1.386, 11.05], [8.843, 1.992, 6.13], [10.344, 5.91, 5.847], [7.461, 5.685, 8.662], [9.013, 8.357, 6.11], [1.593, 8.544, 7.834], [6.281, 9.214, 11.411], [6.5, 4.325, 5.509], [5.567, 9.09, 9.974], [10.498, 0.327, 12.553], [5.953, 2.95, 6.111], [1.564, 8.119, 9.426], [5.028, 5.502, 11.881], [3.918, 0.04, 8.697], [9.334, 5.328, 10.044], [9.933, 1.798, 13.02], [4.249, 8.952, 9.051], [9.634, 3.344, 5.64], [9.035, 6.769, 6.312], [1.346, 0.962, 8.502], [1.645, 2.986, 11.395], [4.066, 0.618, 14.402], [6.416, 5.857, 5.931], [0.877, 9.286, 10.418], [2.049, 9.017, 6.351], [6.974, 1.589, 9.762], [10.226, 0.905, 8.533], [6.822, 6.384, 10.007], [4.352, 7.884, 7.803], [3.193, 3.701, 6.46], [1.07, 6.582, 9.485], [6.483, 6.242, 11.56], [0.735, 9.336, 5.494], [3.102, 8.262, 9.964], [5.328, 3.205, 13.071], [9.304, 1.963, 7.699], [5.521, 10.424, 14.119], [8.743, 6.346, 7.884], [9.842, 10.011, 7.806], [8.488, 1.954, 12.256], [4.4, 3.028, 5.546], [7.765, 9.83, 11.192], [3.531, 5.275, 6.94], [5.239, 3.429, 10.291], [0.547, 2.925, 12.634], [7.236, 1.981, 5.795], [2.794, 10.474, 6.459], [9.833, 9.723, 6.206], [7.792, 6.409, 5.356], [1.229, 10.449, 11.533], [1.65, 0.136, 15.674], [3.943, 6.858, 6.567], [9.759, 1.006, 10.064], [7.516, 4.09, 8.979], [7.612, 5.589, 12.517], [2.828, 7.73, 5.753], [3.059, 2.506, 7.582], [2.815, 0.906, 7.811], [5.633, 9.036, 15.006], [3.751, 2.654, 16.859], [4.2, 10.255, 17.47], [5.566, 10.153, 12.528], [9.399, 0.616, 17.611], [0.493, 5.544, 22.213], [0.383, 5.353, 16.915], [9.348, 3.941, 16.402], [0.443, 1.579, 18.443], [2.244, 8.208, 21.109], [7.492, 5.544, 22.213], [6.235, 7.754, 12.142], [2.436, 5.423, 18.47], [7.494, 6.797, 20.63], [8.832, 6.664, 14.68], [9.242, 8.208, 21.111], [7.311, 7.667, 16.945], [7.491, 4.073, 20.826], [5.739, 2.957, 21.115], [0.492, 9.323, 20.826], [9.241, 4.396, 22.641], [7.494, 0.292, 22.219], [7.49, 1.546, 20.638], [0.585, 2.82, 16.831], [0.492, 0.291, 22.22], [5.747, 9.645, 22.641], [2.242, 4.394, 22.643], [3.804, 1.487, 18.456], [1.939, 0.248, 18.361], [7.495, 9.325, 20.822], [4.093, 7.66, 16.908], [4.095, 6.57, 18.585], [5.701, 2.302, 18.927], [5.737, 1.589, 22.592], [3.065, 3.632, 11.873], [2.24, 6.837, 22.581], [0.694, 6.71, 18.455], [5.742, 6.84, 22.583], [3.991, 5.544, 22.211], [8.429, 0.7, 15.738], [3.989, 4.071, 20.823], [9.24, 9.643, 22.644], [9.244, 1.587, 22.592], [2.373, 9.21, 17.006], [9.292, 7.439, 18.77], [7.335, 6.44, 18.56], [2.24, 1.584, 22.594], [9.198, 7.766, 16.217], [5.74, 4.399, 22.637], [5.76, 9.023, 17.07], [2.287, 7.988, 18.928], [2.216, 2.782, 18.958], [2.24, 2.954, 21.118], [0.492, 6.796, 20.628], [3.992, 6.797, 20.628], [2.245, 9.642, 22.639], [2.828, 8.542, 14.961], [9.245, 6.838, 22.585], [8.333, 5.153, 17.514], [6.285, 5.596, 14.808], [0.492, 1.544, 20.636], [6.949, 0.082, 17.402], [5.732, 8.024, 18.982], [9.24, 2.956, 21.117], [2.245, 4.067, 16.993], [3.989, 1.545, 20.636], [5.745, 8.208, 21.109], [0.641, 8.059, 16.917], [3.994, 0.292, 22.219], [3.997, 9.324, 20.825], [9.249, 2.763, 19.042], [7.572, 1.654, 18.503], [0.492, 4.071, 20.826], [2.568, 10.147, 14.275], [4.292, 6.794, 14.486], [9.648, 1.772, 14.618], [8.472, 4.171, 14.643], [3.362, 4.977, 15.604], [8.938, 9.391, 15.295], [5.545, 3.254, 15.249], [2.315, 9.799, 12.588], [8.191, 0.99, 10.83], [6.646, 0.946, 14.701], [7.769, 2.574, 16.701]]}, "structure_after_r2SCAN": {"cell_angstrom": [10.5, 10.5, 28.0], "elements": "O O O Si O Si O Si O O O Si Si O Si O Si O O Si O O O Si Si O O O Si Si O Si O Si O Si O Si O Si O O Si O Si O O O O Si O O O O O O O O O O Si O Si O Si O O O O O Si O O O O O Hf O Hf Hf Hf Hf O O O O Hf O O Hf O O Hf O O Hf O O Hf O O O Hf O O O O Hf O Hf Hf O O O Hf O Hf O Hf O Hf O O Hf O O O O O O O O O O Hf Hf O Hf O Hf O O Hf O Ge La O O O O La O Ge O O", "tags": "00010110010111000001011011011100011010101001101101001010110000110101000111112111221121212222221222112111212122122211121211122221211211212212211211111111111", "positions_angstrom": [[5.747, 2.725, 7.7], [1.735, 3.892, 5.731], [0.318, 4.396, 7.878], [6.393, 2.957, 9.163], [6.294, 5.914, 7.56], [4.736, 3.814, 11.765], [1.22, 3.924, 10.174], [0.259, 4.372, 6.251], [9.318, 0.576, 5.47], [5.958, 4.794, 17.709], [5.131, 6.697, 5.464], [7.864, 5.512, 14.043], [0.26, 5.078, 9.406], [1.93, 1.354, 11.047], [8.843, 1.992, 6.13], [10.344, 5.91, 5.847], [7.461, 5.685, 8.662], [9.013, 8.357, 6.11], [1.593, 8.544, 7.834], [6.275, 9.179, 11.312], [6.5, 4.325, 5.509], [5.627, 9.039, 9.859], [10.514, 0.347, 12.484], [5.953, 2.95, 6.111], [1.575, 8.094, 9.408], [5.092, 5.472, 11.818], [3.918, 0.04, 8.697], [9.391, 5.279, 10.106], [9.966, 1.826, 12.875], [4.247, 8.953, 9.025], [9.634, 3.344, 5.64], [9.035, 6.769, 6.312], [1.346, 0.962, 8.502], [1.714, 2.968, 11.336], [3.929, 0.308, 14.337], [6.416, 5.857, 5.931], [0.839, 9.277, 10.342], [2.049, 9.017, 6.351], [7.001, 1.54, 9.675], [10.226, 0.905, 8.533], [6.848, 6.416, 9.975], [4.352, 7.884, 7.803], [3.193, 3.701, 6.46], [1.127, 6.554, 9.471], [6.55, 6.239, 11.512], [0.735, 9.336, 5.494], [3.109, 8.286, 9.97], [5.345, 3.29, 13.149], [9.304, 1.963, 7.699], [5.392, 10.248, 13.923], [8.743, 6.346, 7.884], [9.842, 10.011, 7.806], [8.494, 1.968, 12.182], [4.4, 3.028, 5.546], [7.756, 9.834, 11.215], [3.531, 5.275, 6.94], [5.299, 3.336, 10.328], [0.598, 2.948, 12.579], [7.236, 1.981, 5.795], [2.794, 10.474, 6.459], [9.833, 9.723, 6.206], [7.792, 6.409, 5.356], [1.22, 10.418, 11.451], [1.556, -0.43, 15.642], [3.943, 6.858, 6.567], [9.775, 0.992, 10.066], [7.516, 4.09, 8.979], [7.67, 5.546, 12.442], [2.828, 7.73, 5.753], [3.059, 2.506, 7.582], [2.815, 0.906, 7.811], [5.666, 8.8, 14.678], [3.996, 2.082, 16.549], [4.388, 9.606, 17.174], [5.404, 10.109, 12.319], [9.49, -0.15, 17.047], [0.684, 4.748, 21.786], [0.742, 4.711, 16.417], [9.606, 3.444, 16.054], [0.607, 0.777, 17.902], [2.435, 7.412, 20.681], [7.682, 4.749, 21.786], [6.279, 7.738, 12.089], [2.578, 4.734, 18.257], [7.684, 6.001, 20.202], [9.093, 6.472, 14.531], [9.433, 7.412, 20.684], [7.705, 7.365, 16.663], [7.681, 3.277, 20.398], [5.93, 2.161, 20.688], [0.682, 8.527, 20.398], [9.431, 3.601, 22.213], [7.684, -0.504, 21.792], [7.681, 0.75, 20.21], [0.758, 2.196, 16.493], [0.683, -0.504, 21.792], [5.938, 8.849, 22.214], [2.433, 3.599, 22.216], [4.002, 0.837, 18.079], [2.167, -0.472, 18.163], [7.686, 8.53, 20.395], [4.242, 7.122, 16.529], [4.31, 5.815, 18.058], [5.896, 1.653, 18.559], [5.928, 0.793, 22.164], [3.121, 3.615, 11.878], [2.431, 6.041, 22.154], [0.766, 6.022, 18.02], [5.933, 6.044, 22.156], [4.182, 4.748, 21.784], [8.348, 0.417, 15.232], [4.179, 3.275, 20.396], [9.431, 8.848, 22.216], [9.434, 0.791, 22.164], [2.56, 8.549, 16.799], [9.493, 6.991, 18.578], [7.643, 5.929, 18.122], [2.43, 0.789, 22.167], [9.425, 7.893, 15.772], [5.93, 3.603, 22.21], [5.927, 8.428, 16.632], [2.428, 7.239, 18.494], [2.364, 2.059, 18.541], [2.431, 2.158, 20.691], [0.682, 6.0, 20.201], [4.183, 6.001, 20.201], [2.435, 8.846, 22.211], [2.868, 8.153, 14.693], [9.435, 6.042, 22.158], [8.913, 4.567, 17.54], [6.393, 5.749, 14.729], [0.683, 0.748, 20.209], [7.022, -0.407, 16.859], [5.895, 7.285, 18.556], [9.431, 2.161, 20.69], [2.431, 3.414, 16.77], [4.18, 0.75, 20.209], [5.936, 7.412, 20.682], [0.756, 7.477, 16.574], [4.185, -0.504, 21.792], [4.187, 8.528, 20.398], [9.501, 1.904, 18.646], [7.753, 0.97, 18.12], [0.683, 3.276, 20.399], [2.484, 9.809, 14.176], [4.238, 6.354, 14.134], [9.644, 1.791, 14.483], [8.323, 4.063, 14.625], [3.718, 4.604, 15.7], [8.963, 9.253, 14.507], [5.816, 3.233, 15.344], [2.216, 9.631, 12.489], [8.185, 0.968, 10.774], [6.534, 0.797, 14.433], [7.951, 2.152, 16.49]]}, "run_times": ["melt and quench of 2 cells with the learned potential PET-MAD, 64 runs (155 atoms): 2,180 to 5,433 s each on 4 vCPUs (AMD EPYC, Intel Xeon).", "r²SCAN relaxation, 128 runs (155 atoms): 104 to 811 s each on 16 vCPUs (AMD EPYC, Intel Xeon).", "HSE06 single point, 4 runs (155 atoms): 494 to 588 s each on 16 vCPUs (AMD EPYC)."]}